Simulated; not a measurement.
{"formula": "Ca2Ga2GeO7", "space_group": "P2_1", "property": "Seebeck coefficient against doping and temperature", "of": {"carriers": "holes"}, "method": {"name": "Boltzmann equation at a constant relaxation time, on HSE06's bands with spin–orbit coupling, as our own script fitted them to its levels and r²SCAN's", "program": "The DFT code and BoltzTraP2 26.3.1", "known_error": "In our only tests with gaps over 1 eV in r²SCAN, on three oxides and TiCoSb, whose gaps reach 2.2 eV, it fell short of all 14 measured coefficients, typically by a third."}, "notes": ["BoltzTraP2 interpolated the bands from 116 k-points that symmetry leaves distinct, and misses further points near the edges by about 3 meV.", "Each mass is that of one parabolic band with as many holes and the same conductivity or Seebeck coefficient.", "The values without an axis are for grains of all orientations side by side. In so low a symmetry the axes are the conductivity's principal ones, which are found anew at each doping and temperature.", "While one sign of carrier conducts, the coefficient depends on how the relaxation time changes with energy, and not on its length. The second set of values has scattering in proportion to the density of states, which in doped crystals missed measurements by more, nearly always falling short, and sometimes had the wrong sign.", "Doping only moves the Fermi level in the static crystal's bands, which is crude at 10²¹ per cm³. Phonon drag and polarons are left out, and whether the crystal can be so doped or so heated isn't calculated.", "The remaining notes are on the crystal's structure and ground state.", "The gap in r²SCAN is typically 20 to 30% too narrow, by our tests."], "caution": "Some of these results are doubtful; see the notes after them.", "structure": {"cell": {"a": 5.183, "b": 7.878, "c": 7.905, "beta": 91.38}, "sites": [["Ca", "2a", 0.004, 0, 0.3942], ["Ca", "2a", 0.0259, 0.317, 0.0704], ["Ga", "2a", 0.4695, 0.5233, 0.8966], ["Ga", "2a", 0.497, 0.6673, 0.2558], ["Ge", "2a", 0.4519, 0.812, 0.6072], ["O", "2a", 0.1869, 0.024, 0.1109], ["O", "2a", 0.2168, 0.3074, 0.3912], ["O", "2a", 0.2901, 0.3332, 0.8206], ["O", "2a", 0.2979, 0.5661, 0.0931], ["O", "2a", 0.2815, 0.7479, 0.4204], ["O", "2a", 0.2994, 0.0097, 0.6331], ["O", "2a", 0.3025, 0.6859, 0.7609]], "relaxed_in": "r²SCAN", "starting_structure": "a calculated one from the Materials Project"}, "values": {"net_doping_per_cm3": [1e+18, 1e+19, 1e+20, 1e+21], "seebeck_coefficient_microvolt_per_K": {"300 K": [695, 496, 300, 121], "600 K": [783, 585, 387, 196], "900 K": [831, 633, 434, 239]}, "seebeck_coefficient_with_scattering_by_density_of_states_microvolt_per_K": {"300 K": [638, 440, 244, 65], "600 K": [725, 527, 329, 137], "900 K": [780, 582, 384, 189]}, "seebeck_coefficient_by_axis_microvolt_per_K": {"best conducting": {"300 K": [685, 487, 290, 101], "600 K": [755, 557, 359, 164], "900 K": [850, 652, 454, 257]}, "second": {"300 K": [720, 522, 325, 145], "600 K": [810, 611, 414, 221], "900 K": [802, 604, 406, 209]}, "third": {"300 K": [675, 477, 282, 130], "600 K": [798, 600, 403, 219], "900 K": [849, 650, 452, 258]}}, "conductivity_over_relaxation_time_1e18_per_ohm_m_s": {"300 K": [0.0047, 0.047, 0.46, 3.7], "600 K": [0.0029, 0.029, 0.28, 2.5], "900 K": [0.002, 0.02, 0.19, 1.8]}, "conductivity_over_relaxation_time_by_axis_1e18_per_ohm_m_s": {"best conducting": {"300 K": [0.0075, 0.075, 0.73, 5.7], "600 K": [0.0039, 0.039, 0.38, 3.2], "900 K": [0.0026, 0.026, 0.26, 2.5]}, "second": {"300 K": [0.0045, 0.045, 0.45, 4.1], "600 K": [0.0034, 0.034, 0.34, 3.2], "900 K": [0.0023, 0.023, 0.23, 2.0]}, "third": {"300 K": [0.0021, 0.021, 0.2, 1.4], "600 K": [0.0013, 0.013, 0.13, 1.1], "900 K": [0.00096, 0.0096, 0.095, 0.9]}}, "fermi_level_below_the_valence_band_top_eV": {"300 K": [-0.15, -0.09, -0.03, 0.05], "600 K": [-0.37, -0.25, -0.13, 0.0], "900 K": [-0.61, -0.43, -0.25, -0.06]}, "conductivity_mass_in_electron_masses": {"300 K": [6.0, 6.0, 6.1, 7.5], "600 K": [9.8, 9.8, 9.9, 11], "900 K": [14, 14, 14, 16]}, "seebeck_mass_in_electron_masses": {"300 K": [4.8, 4.8, 4.7, 4.5], "600 K": [4.7, 4.7, 4.7, 4.7], "900 K": [4.5, 4.5, 4.5, 4.5]}, "highest_power_factor_over_relaxation_time_1e10_W_per_m_K2_s": {"300 K": 6.1, "600 K": 9.7, "900 K": 10}, "doping_at_that_power_factor_per_cm3": {"300 K": 5e+20, "600 K": 1e+21, "900 K": 1e+21}, "seebeck_coefficient_at_that_power_factor_microvolt_per_K": {"300 K": 170, "600 K": 196, "900 K": 239}, "gap_of_these_bands_eV": 4.99}, "ground_state": {"method": "r²SCAN", "program": "dft", "energy_above_hull_meV_per_atom": 23, "magnetic_order": "none"}, "notes_on_the_results": {"notes": ["The holes are so heavy that they may hop rather than move in bands, which the calculation assumes.", "The bands are r²SCAN's, corrected by a fit to HSE06's own levels at 39 k-points. Near the edges the fit misses a point that is left out of it by about 3 meV, on average.", "The bands have a gap of 4.99 eV, against a gap of 3.91 eV in r²SCAN with spin–orbit coupling.", "Within 0.3 eV of their top, the valence bands have maxima at the zone-boundary point k = (0.5, 0, 0) (one valley), at the zone-boundary point k = (0.5, 0.5, 0) (one valley, 0.10 eV lower), at Γ (one valley, 0.14 eV lower), at the zone-boundary point k = (0.5, 0, −0.5) (one valley, 0.20 eV lower) and further off at other points. Here k is in the reciprocal axes of the conventional cell. Valleys with a barrier of under 15 meV between them count as one.", "The highest power factor is sought among the dopings of 10¹⁷ to 10²¹ per cm³ that give the coefficient the carriers' own sign, and leave the Fermi level within 0.5 eV of the gap. At 600 and 900 K it is still rising at one of those limits."]}, "run_times": {"this_property": ["r²SCAN+SOC single point with band energies, 4 runs (24 atoms, 36 k-points): from 20 s (bands at 9 k-points) to 1.7 min (bands at 36 k-points) on 16 vCPUs, summing to 4.0 min.", "Gaussian-process model of a hybrid's correction to the bands, 3 runs: 1 to 2 s each on 4 vCPUs (AMD EPYC), summing to 5 s.", "HSE06+SOC single point with band energies, 5 runs (24 atoms, 16 k-points, bands at 6 k-points, light settings): 2.9 to 5.9 min each on 32 vCPUs (Intel Xeon), summing to 24 min.", "BoltzTraP2, band interpolation and Boltzmann transport (24 atoms, 34 bands, 116 irreducible k-points): 12 s on 4 vCPUs (AMD EPYC).", "BoltzTraP2, band interpolation and search for valleys (24 atoms, 34 bands, 116 irreducible k-points): 4 s on 4 vCPUs (AMD EPYC).", "Together these used 14 vCPU-hours."]}}